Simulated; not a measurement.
{"formula": "GaP", "space_group": "F-43m", "property": "the optical frequencies, with the atoms that move in each", "method": {"name": "lattice dynamics at Γ, starting from the crystal as relaxed in r²SCANh", "program": "our DFT code", "run_in": "r²SCANh", "as_run": ["Our DFT code calculated the vibrations at Γ by perturbation theory in r²SCANh, for the relaxed crystal."], "in_general": "The harmonic frequencies at the zone centre of the primitive cell are calculated in the ground state's own method and magnetic order, for a metal or an insulator. They leave out the longitudinal shift, anharmonicity and the rest of the zone, so they can't show that a crystal is stable. Against 15 or more crystals' measurements, r²SCAN's and HSE06's highest frequency was typically 2 or 3% off, more if soft. Our DFT code gives the force constants, or VASP the forces on displaced atoms, from which our own scripts take them. The scripts impose the crystal's symmetry and the acoustic sum rule, and find the modes."}, "notes": ["Our DFT code calculated the vibrations at Γ by perturbation theory in r²SCANh, for the relaxed crystal."], "values": {"lowest_optical_vibration_at_Γ_in_cm⁻¹": 364, "highest_vibration_at_Γ_without_the_longitudinal_shift_in_cm⁻¹": 364}, "structure": {"cell": {"a": 5.448}, "sites": [["Ga", "4a", 0, 0, 0], ["P", "4c", 0.25, 0.25, 0.25]], "relaxed_in": "r²SCANh", "starting_structure": "a measured one from the Crystallography Open Database"}, "notes_on_the_results": {"notes": ["Optical vibrations at Γ in cm⁻¹: 364 (×3). Its kinetic energy is 69% P and 31% Ga. In a polar crystal these are the transverse frequencies.", "Each element's frequency in cm⁻¹, if one of its atoms moved in every primitive cell, all in step, with the other atoms held, as a root mean square over sites and directions: Ga 202 and P 303. That leaves out the forces between an atom and its own copies, the nearest 3.9 Å away, so an atom that moved alone could be far faster. The root mean square of all the frequencies at Γ, with the three acoustic ones as zero, is 257 cm⁻¹."]}, "run_times": {"this_calculation": ["Our DFT code, r²SCANh DFPT Γ-point phonons with their ground state (2 atoms, 7×7×7 k-mesh): 27 s on 16 vCPUs (Intel Xeon)."]}}